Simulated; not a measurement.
{"formula": "Li6NiF8", "space_group": "Fm-3m", "property": "Bader charges", "method": {"name": "r²SCAN+U (U = 2.4 eV on Ni), with Bader's analysis of the density", "program": "our DFT code", "known_error": "In our tests on over 100 crystals, our DFT code's and VASP's mean charges of an element differed by 0.01 e in the median, and by about 0.3 e at most, in perchlorates, where our DFT code's match a calculation with all the electrons."}, "notes": ["Sites are numbered by element in the order of the structure's list, and are given only where an element's atoms differ by 0.05 e or more.", "A Bader charge is not an oxidation state: in a salt it's usually smaller, and in an alloy it also counts how the atoms share the space.", "Our own script averages the atoms' charges, and gives any maximum of the density on a bond between two like atoms of a non-metal or metalloid to those atoms.", "The remaining notes are on the crystal's structure and ground state.", "In our tests on five chlorides and bromides, the gap in r²SCAN with a U was up to 1.5 eV too narrow. We have tested no fluoride, whose gap may be several eV too narrow.", "r²SCAN+U can choose the wrong magnetic order, or give one to a crystal that really has none."], "structure": {"cell": {"a": 8.132}, "sites": [["Li", "24d", 0, 0.25, 0.25], ["Ni", "4a", 0, 0, 0], ["F", "8c", 0.25, 0.25, 0.25], ["F", "24e", 0.2423, 0, 0]], "relaxed_in": "r²SCAN+U (U = 2.4 eV on Ni)", "starting_structure": "a calculated one from the Alexandria database"}, "values": {"mean_charges_e": {"Li": 0.92, "Ni": 1.42, "F": -0.86}, "charges_of_unlike_sites_e": {"F1": -0.91, "F2": -0.85}, "mean_basin_volumes_Å3": {"Li": 2.9, "Ni": 8.1, "F": 13.6}}, "ground_state": {"method": "r²SCAN+U", "program": "our DFT code", "energy_above_hull_meV_per_atom": 30, "magnetic_order": "antiferromagnetic"}, "run_times": {"this_property": ["Our DFT code, r²SCAN+U single point with Bader charges (30 atoms, 216 k-points, spin-polarised): 34 s on 16 vCPUs (Intel Xeon)."]}}